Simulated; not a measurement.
{"formula": "RaCdF4", "space_group": "Cmc2_1", "property": "spin–orbit splittings at the band edges", "method": {"name": "r²SCAN with spin–orbit coupling", "program": "dft", "known_error": "In our tests on 11 semiconductors with no atom heavier than tellurium, r²SCAN's split-off energies were typically 5% under the measured ones (in Carrier and Wei, arXiv:cond-mat/0403409), while its gaps are usually too narrow, and its spin splittings have had only one test against measurement (Sakano et al., arXiv:1205.3005)."}, "notes": ["The bands, and so the gap, were made self-consistent with spin–orbit coupling, with no atom moved.", "Coordinates of k are in the reciprocal axes of the conventional cell.", "The remaining notes are on the crystal's structure and ground state.", "Nearly all the compounds of Ra from which the hull is built are copies of like elements' compounds, so a missing competing phase is likelier than usual.", "The gap of a halide in r²SCAN is typically 25 to 35% too narrow, by our tests."], "structure": {"cell": {"a": 4.456, "b": 15.838, "c": 6.067}, "sites": [["Ra", "4a", 0, 0.1599, 0], ["Cd", "4a", 0, 0.4151, 0.0428], ["F", "4a", 0, 0.0848, 0.5571], ["F", "4a", 0, 0.2984, 0.2521], ["F", "4a", 0, 0.3241, 0.769], ["F", "4a", 0, 0.4584, 0.4021]], "relaxed_in": "r²SCAN", "starting_structure": "a guess, made by putting other elements into another crystal's structure, with its cell estimated from like compounds, by learned potentials and a fit to DFT's volumes"}, "values": {"r²SCAN_gap_without_the_coupling_eV": 4.52, "r²SCAN_gap_with_the_coupling_eV": 4.51, "valence_top_at": "near k = (0.5, 0.5, 0.15)", "conduction_bottom_at": "Γ", "valence_spin_splitting_meV": 1, "valence_spin_splitting_coefficient_α_eV_Å": 0.06, "conduction_spin_splitting_meV": 0, "conduction_spin_splitting_coefficient_α_eV_Å": "under 0.05"}, "ground_state": {"method": "r²SCAN", "program": "dft", "energy_above_hull_meV_per_atom": 17, "magnetic_order": "none"}, "notes_on_the_results": {"notes": ["Without the coupling, neither edge is a threefold level that lies clear of the other bands, so no split-off energy is given.", "Spins at the valence edge: the band's two branches lie within 1 meV of each other. Near the zone-boundary point k = (0.5, 0.5, 0) they part by 2αk, with a linear coefficient α of 0.06 eV Å roughly along [1 0 0] and next to nothing across it. The spins keep mostly to one axis, along [0 1 0]. Their component along it makes up 100% of their squared length, with each direction of k weighted by its splitting squared. Rashba's pattern makes up 49% of the spins' squared length, with the same weights.", "Spins at the conduction edge: the band's two branches lie within 1 meV of each other. Near Γ they have no splitting that is linear in k, or one with a coefficient under 0.05 eV Å. The fit gives about 0.021, which is too small to be resolved here."]}, "run_times": {"this_property": ["r²SCAN+SOC single point with band energies (12 atoms, 48 k-points, with a search for the band edges over many further k-points): 3.6 min on 16 vCPUs (Intel Xeon)."]}}